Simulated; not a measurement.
{"formula": "Bi25FeO40", "space_group": "P23", "property": "magnetic ground state among collinear orders", "method": {"name": "r²SCAN+U (U = 2.5 eV on Fe)", "program": "dft", "known_error": "On oxides and halides with a U in our tests, it told rightly whether a magnet has a net moment or is an antiferromagnet in 158 of 184, missed measured ordered moments by 0.3 μB on average, and gave an order to 10 of 11 that really have none. Its competing phases and elements may have used any of our builds. Put on one zero, their energies agreed within 0.13 meV per atom in nine of ten, but about one magnetic run in fifty ended in another state."}, "notes": ["The moments are spins alone, and a site's is that within a sphere whose radius is about 0.4 of its atom's shortest bond.", "A label such as O2 counts that element's sites, in the structure's order.", "The values with spin–orbit coupling rest on a further run, with no atom moved and the spins started along c. All the others leave it out.", "In our tests on oxides, the gap in r²SCAN with a U missed measured ones by 0.5 eV on average, and was about as often too wide as too narrow."], "caution": "Some of these results are doubtful; see the notes after them.", "values": {"magnetic_order": "ferromagnetic", "kind_of_order_is_decided_in_this_method": false, "net_moment_μB_per_formula_unit": 5.0, "magnetisation_T": 0.054, "site_moments_μB": {"Fe": 3.77, "O2": 0.15}, "with_spin_orbit": {"sizes_of_spin_moments_μB": {"Fe": 3.77, "O": {"from": 0.0, "to": 0.15}}, "net_spin_moment_μB_per_formula_unit": 4.99}, "without_it_on_the_same_k_points": {"sizes_of_spin_moments_μB": {"Fe": 3.77, "O": {"from": 0.0, "to": 0.15}}, "net_spin_moment_μB_per_formula_unit": 5.0}}, "structure": {"cell": {"a": 10.254}, "sites": [["Bi", "1a", 0, 0, 0], ["Bi", "12j", 0.0165, 0.1799, 0.3239], ["Bi", "12j", 0.1849, 0.4857, 0.6733], ["Fe", "1b", 0.5, 0.5, 0.5], ["O", "4e", 0.1854, 0.1854, 0.1854], ["O", "4e", 0.3926, 0.3926, 0.3926], ["O", "4e", 0.6925, 0.6925, 0.6925], ["O", "4e", 0.8875, 0.8875, 0.8875], ["O", "12j", 0.0113, 0.3676, 0.7428], ["O", "12j", 0.1356, 0.2493, 0.4873]], "relaxed_in": "r²SCAN+U (U = 2.5 eV on Fe)", "starting_structure": "a calculated one from the Materials Project"}, "ground_state": {"method": "r²SCAN+U", "program": "dft", "energy_above_hull_meV_per_atom": 12}, "notes_on_the_results": {"notes": ["The magnetic order is undecided, since the lowest states are too close to rank with confidence. One of them has opposed spins and no net moment, and the values are for another. The spins lie 10.3 Å or more apart and hardly couple, so they would be paramagnetic at all but the lowest temperatures.", "This is the lowest state found from five collinear starts. With the full k-points, and relaxed only where that promised a gain, the best other state, in which the share of Fe–Fe pairs that are opposed is 2/3 at 10.25 Å, lies within 0.1 meV per Fe of it."]}}